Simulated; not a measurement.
{"formula": "C2H10Ga2Ge4N2O12", "space_group": "P-1", "property": "relaxed structure and formation energy", "method": {"name": "r²SCAN+rVV10", "program": "dft", "known_error": "On molecular and organic crystals with hydrogen in our tests, none with a Hubbard U, it put 14 formation energies 0.1 eV per atom below their measured enthalpies, and made volumes 5% too small, on average. Its competing phases and elements may have used any of our builds. Put on one zero, their energies agreed within 0.13 meV per atom in nine of ten, but about one magnetic run in fifty ended in another state."}, "notes": ["The hull is built from a list of measured and predicted phases of these elements, in the same method. Most of those were relaxed by a learned potential and then loosely by DFT, which in a few left the potential's cell as it was.", "The formation energy leaves out zero-point energy, which matters with so much hydrogen, and in our tests those of compounds rich in N–H bonds lay 0.06 to 0.19 eV per atom below their measured enthalpies.", "An organic compound can lie far above the hull and still keep, since its bonds change only over high barriers.", "The groups are judged by their atoms' distances, and leave out bonds to metals.", "A label such as H1 counts that element's sites, in the structure's order.", "Our list of phases has no other structure of this formula, so none was compared.", "The gap in r²SCAN+rVV10 is typically 20 to 30% too narrow, by our tests."], "values": {"formation_energy_eV_per_atom": -1.214, "energy_above_hull_meV_per_atom": 56, "cohesive_energy_eV_per_atom": 4.49, "band_gap_eV": 4.4, "gap_is_direct": false, "least_direct_gap_eV": 4.49, "density_g_per_cm3": 3.51, "volume_Å3_per_atom": 10.11, "magnetic_order": "none", "covalent_groups_of_non_metals_per_formula_unit": {"C2H10N2": 1}, "dimensions_of_bonding": 3, "is_polar": false, "nearest_neighbours_Å": {"N–H": 1.02, "H–C": 1.09, "H–O": 1.67, "Ge–O": 1.73, "Ga–O": 1.82}, "neighbours": {"N": "3 H (1 at 1.02, 1 at 1.04 and 1 at 1.05 Å) and 1 C at 1.48 Å", "H1": "1 N at 1.04 Å, facing 1 O at 1.78 Å (N–H···O 161°)", "H2": "1 N at 1.02 Å, facing 1 O at 2.18 Å (N–H···O 122°)", "H3 and H4": "1 C at 1.09 Å", "H5": "1 N at 1.05 Å, facing 1 O at 1.67 Å (N–H···O 171°)", "Ga": "4 O at 1.82 to 1.85 Å [GaO₄ tetrahedron, angles 100 to 117°]", "Ge1 and Ge2": "4 O at 1.73 to 1.77 Å [GeO₄ tetrahedron, angles 105 to 114°]", "C": "2 H at 1.09 Å (110° apart), 1 N at 1.48 Å and 1 C at 1.52 Å (N–C–C 109°)", "O1 and O4": "2 Ge at 1.76 to 1.77 Å (122 to 132° apart)", "O2, O3 and O5": "1 Ge at 1.73 to 1.74 Å and 1 Ga at 1.82 to 1.85 Å (Ge–O–Ga 120 to 134°)", "O6": "1 H at 1.67 Å (bonded to another atom), 1 Ge at 1.73 Å and 1 Ga at 1.84 Å (Ge–O–Ga 134°)"}, "shortest_distances_of_other_pairs_Å": {"Ga–Ge": 3.08, "Ge–Ge": 3.09}, "lowest_mixture_of_other_formulas": [{"formula": "GeO2", "space_group": "P4_2/mnm", "share_of_atoms": 0.375, "formation_energy_eV_per_atom": -1.903, "structure_is_from": "the Materials Project"}, {"formula": "NH3", "space_group": "P2_13", "share_of_atoms": 0.25, "formation_energy_eV_per_atom": -0.365, "structure_is_from": "the Materials Project"}, {"formula": "GaO(OH)", "space_group": "Pnma", "share_of_atoms": 0.25, "formation_energy_eV_per_atom": -1.78, "structure_is_from": "the Materials Project"}, {"formula": "CH4", "space_group": "I-43m", "share_of_atoms": 0.078, "formation_energy_eV_per_atom": -0.258, "structure_is_from": "the Materials Project"}, {"formula": "C", "share_of_atoms": 0.047}], "energy_above_that_mixture_meV_per_atom": 56}, "structure": {"cell": {"a": 7.129, "b": 7.523, "c": 7.448, "alpha": 114.32, "beta": 99.63, "gamma": 108.61}, "sites": [["N", "2i", 0.122, 0.034, 0.261], ["H", "2i", 0.0212, 0.0855, 0.332], ["H", "2i", 0.0686, 0.8733, 0.2157], ["H", "2i", 0.1674, 0.2352, 0.1291], ["H", "2i", 0.2188, 0.0057, 0.0057], ["H", "2i", 0.2758, 0.1198, 0.3693], ["Ga", "2i", 0.418, 0.1861, 0.7612], ["Ge", "2i", 0.2149, 0.5302, 0.8151], ["Ge", "2i", 0.2515, 0.6795, 0.469], ["C", "2i", 0.1127, 0.0632, 0.0759], ["O", "2i", 0.0532, 0.5237, 0.2184], ["O", "2i", 0.2124, 0.9031, 0.6218], ["O", "2i", 0.2574, 0.3288, 0.846], ["O", "2i", 0.2433, 0.5102, 0.577], ["O", "2i", 0.3742, 0.7823, 0.0332], ["O", "2i", 0.4939, 0.76, 0.4368]], "relaxed_in": "r²SCAN+rVV10", "before_relaxation": {"source": "a calculated one from the Materials Project", "space_group": "P-1", "cell": {"a": 7.296, "b": 7.807, "c": 7.809, "alpha": 113.51, "beta": 101.42, "gamma": 108.64}, "sites": [["N", "2i", 0.1231, 0.0369, 0.2561], ["H", "2i", 0.0103, 0.0633, 0.3131], ["H", "2i", 0.0934, 0.8855, 0.2153], ["H", "2i", 0.1503, 0.234, 0.1318], ["H", "2i", 0.2241, 0.0298, 0.0212], ["H", "2i", 0.2735, 0.1348, 0.3714], ["Ga", "2i", 0.4276, 0.1932, 0.7557], ["Ge", "2i", 0.2207, 0.5223, 0.801], ["Ge", "2i", 0.2563, 0.6937, 0.4805], ["C", "2i", 0.1101, 0.0691, 0.0796], ["O", "2i", 0.0478, 0.5347, 0.2406], ["O", "2i", 0.2267, 0.9141, 0.6292], ["O", "2i", 0.2522, 0.3142, 0.8134], ["O", "2i", 0.2653, 0.5331, 0.5884], ["O", "2i", 0.3687, 0.7591, 0.0272], ["O", "2i", 0.4921, 0.7616, 0.4399]]}}, "notes_on_the_results": {"notes": ["DFT reaches this structure both by itself and after a learned potential has taken the relaxation's first steps. No distortion of lower symmetry was looked for, except any that an order of spins or orbitals brings, so the crystal may be unstable against one.", "Through its 4 O, Ga shares corners with 4 Ge. Through its 4 O, each Ge shares corners with 2 Ga and 2 Ge (Ge–O–Ge 122 to 132°). That count leaves out N and C.", "The formation energy is relative to N₂ molecules, H₂ molecules, α-Ga, diamond Ge, graphite and O₂ molecules.", "The relaxed crystal is itself among the listed phases, one from the Materials Project, and the Materials Project or the COD lists a sample in its space group.", "No moments survive from a start with parallel spins.", "The band gap is indirect, from the zone-boundary point k = (0, 0, 0.5) to Γ. The least direct gap lies at Γ. Here k is in the reciprocal axes of the conventional cell."]}, "run_times": {"relaxation_and_ground_state": ["The learned potential PET-MAD, first guess at the structure, which DFT may not use (32 atoms): 18 s on 4 vCPUs (Intel Xeon).", "r²SCAN+rVV10 single point, 2 runs (32 atoms, 36 k-points, spin-polarised): 12 s each on 16 vCPUs (AMD EPYC).", "r²SCAN+rVV10 relaxation, 4 runs (32 atoms): from 14 s (3×3×3 k-mesh, 7 steps) to 38 s (36 k-points, 11 steps) on 16 vCPUs (AMD EPYC), summing to 92 s.", "r²SCAN+rVV10 single point with band energies, 2 runs (32 atoms, 36 k-points): 12 s (bands at 29 k-points) and 23 s (bands at 125 k-points) on 16 vCPUs (AMD EPYC).", "Together these used 41 vCPU-minutes."]}}